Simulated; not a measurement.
{"formula": "SmBi2O4Br", "space_group": "P4/mmm", "property": "infrared spectrum", "method": {"name": "r²SCAN, from the harmonic vibrations at Γ and the Born charges", "program": "our DFT code", "known_error": "In our tests of r²SCAN on 200 measured infrared and Raman lines of 41 crystals, half of the frequencies were within 1.6% and nine in ten within 7%, soft ones worst, but no intensity was compared with a measurement; none of those tests used our PAW files with 4f in the core."}, "notes": ["By symmetry, the optical modes are 2A1g + B1g + 3Eg, seen in Raman spectra alone; 3A2u + 4Eu, seen in infrared spectra alone; and B2u, seen in neither.", "Only a few kinds of bond are examined in naming a mode's motion, so it may also stretch others.", "The lines are at their harmonic, transverse frequencies. Stability away from Γ wasn't calculated. Intensities are areas, averaged over directions and for a mole of the formula as it's written. A relative one has the largest as 100, and is null where symmetry forbids the line. Brackets give the direction of the field that is absorbed. Only the main shares of the kinetic energy are given.", "The values leave out spin–orbit coupling.", "The remaining notes are on the crystal's structure and ground state.", "Sm is calculated as trivalent, with its 4f electrons held in the core, so their moment and levels are left out. Its PAW file is pslibrary's, regenerated with an added f projector that was set by agreement with VASP.", "Sm's empty 4f level may really lie below the conduction band, and narrow the gap.", "The gap in r²SCAN is typically 20 to 30% too narrow, by our tests.", "With spin–orbit coupling a gap in r²SCAN is usually too narrow, so it needn't be nearer the real one than the gap without.", "The ground state's values with spin–orbit coupling are our DFT code's without it, plus the changes that VASP finds in r²SCAN, since our DFT code can't add it with our PAW files that hold 4f electrons in the core."], "caution": "The crystal's structure or ground state is in some doubt; see the notes after the results.", "values": {"infrared_active_lines": 7, "strongest_line_cm-1": 267, "its_intensity_km_per_mol": 4834, "total_intensity_km_per_mol": 7220, "highest_polar_longitudinal_frequency_cm-1": 524, "lines": [{"frequency_cm-1": 58, "symmetry": "Eg", "relative_intensity": null, "raman_active": true, "kinetic_energy": "Bi 97%"}, {"frequency_cm-1": 64, "symmetry": "Eu (⊥ c)", "relative_intensity": 6, "raman_active": false, "kinetic_energy": "Br 87%"}, {"frequency_cm-1": 79, "symmetry": "A2u (∥ c)", "relative_intensity": 3, "raman_active": false, "kinetic_energy": "Br 86%"}, {"frequency_cm-1": 107, "symmetry": "Eu (⊥ c)", "relative_intensity": 2, "raman_active": false, "kinetic_energy": "Sm 69%, Bi 26%"}, {"frequency_cm-1": 120, "symmetry": "A1g", "relative_intensity": null, "raman_active": true, "kinetic_energy": "Bi 96%"}, {"frequency_cm-1": 198, "symmetry": "A2u (∥ c)", "relative_intensity": 0, "raman_active": false, "kinetic_energy": "Sm 66%, Bi 32%"}, {"frequency_cm-1": 267, "symmetry": "Eu (⊥ c)", "relative_intensity": 100, "raman_active": false, "kinetic_energy": "O 88%", "motion": "stretches Bi–O"}, {"frequency_cm-1": 274, "symmetry": "Eg", "relative_intensity": null, "raman_active": true, "kinetic_energy": "O 97%", "motion": "stretches Bi–O"}, {"frequency_cm-1": 310, "symmetry": "B2u", "relative_intensity": null, "raman_active": false, "kinetic_energy": "O 100%"}, {"frequency_cm-1": 414, "symmetry": "A2u (∥ c)", "relative_intensity": 28, "raman_active": false, "kinetic_energy": "O 91%"}, {"frequency_cm-1": 417, "symmetry": "B1g", "relative_intensity": null, "raman_active": true, "kinetic_energy": "O 100%"}, {"frequency_cm-1": 444, "symmetry": "Eu (⊥ c)", "relative_intensity": 10, "raman_active": false, "kinetic_energy": "O 100%", "motion": "stretches Bi–O"}, {"frequency_cm-1": 455, "symmetry": "Eg", "relative_intensity": null, "raman_active": true, "kinetic_energy": "O 100%", "motion": "stretches Bi–O"}, {"frequency_cm-1": 532, "symmetry": "A1g", "relative_intensity": null, "raman_active": true, "kinetic_energy": "O 96%"}]}, "structure": {"cell": {"a": 3.919, "c": 9.304}, "sites": [["Sm", "1a", 0, 0, 0], ["Bi", "2h", 0.5, 0.5, 0.2703], ["O", "4i", 0, 0.5, 0.1538], ["Br", "1b", 0, 0, 0.5]], "relaxed_in": "r²SCAN", "starting_structure": "a measured one from the Crystallography Open Database"}, "ground_state": {"method": "r²SCAN", "program": "our DFT code", "energy_above_hull_meV_per_atom": 0, "magnetic_order_without_4f_moments": "none"}, "notes_on_the_results": {"notes": ["The Born charges, as means over directions and each element's atoms, are 4.28 for Sm, 4.37 for Bi, −2.79 for O and −1.86 for Br. A line's dipole needn't follow from the mean Born charges, since their principal values run from 2.76 to 5.18 for Bi and from −3.92 to −2.20 for O.", "The remaining notes are on the crystal's structure and ground state.", "The ground state's band edges weren't searched for again with spin–orbit coupling, so its gap with that may be too wide."]}, "run_times": {"this_property": ["Our DFT code, r²SCAN DFPT Γ-point phonons, permittivity and Born charges with their ground state (8 atoms, 100 k-points, 400-point k-mesh for the field's response in a reduced basis, 1,176-point k-mesh for the sum of the electric susceptibility): 2.4 min on 4 vCPUs (AMD EPYC 9R45)."]}}